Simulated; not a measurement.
{"formula": "Cu2MgGeTe4", "space_group": "I-42m", "property": "band gap under pressure", "method": {"name": "r²SCAN+rVV10, from cells of slightly less and more volume with the shape and atoms relaxed, at 0 K", "program": "dft", "known_error": "In our tests of r²SCAN on nine mostly stiff crystals without moments, the gap's dE/d ln V was on average 1.0 eV from the measured one and its dE/dP 7 meV per GPa, though a soft crystal's error per GPa can be many times that."}, "notes": ["The remaining notes are on the crystal's structure and ground state.", "The ground state's two gaps alone don't show whether spin–orbit coupling has inverted the bands.", "r²SCAN+rVV10 puts Cu's and Ag's filled d levels too high, so such a compound's gap is typically 0.6 to 1.1 eV too narrow, and can close.", "With spin–orbit coupling a gap in r²SCAN+rVV10 is usually too narrow, unless the bands are inverted, so it needn't be nearer the real one than the gap without."], "caution": "Some of these results are doubtful; see the notes after them.", "structure": {"cell": {"a": 6.142, "c": 11.887}, "sites": [["Cu", "4d", 0, 0.5, 0.25], ["Mg", "2a", 0, 0, 0], ["Ge", "2b", 0, 0, 0.5], ["Te", "8i", 0.2379, 0.2379, 0.3636]], "relaxed_in": "r²SCAN+rVV10", "starting_structure": "a calculated one from the Alexandria database"}, "values": {"gap_slope_with_pressure_meV_per_GPa": 21.5, "gap_slope_with_log_volume_eV": -1.13, "least_direct_gap_slope_with_log_volume_eV": -2.74, "hydrostatic_bulk_modulus_GPa": 52.7}, "ground_state": {"method": "r²SCAN+rVV10", "program": "dft", "energy_above_hull_meV_per_atom": 31, "band_gap_eV": 0.36, "band_gap_with_spin_orbit_eV": 0.21, "magnetic_order": "none"}, "notes_on_the_results": {"notes": ["With 1% less and more volume (steps of 0.01 in ln V), and the shape and atoms relaxed, the pressure changes by +0.54 and −0.51 GPa, which is a bulk modulus of 52.7 GPa. Each 1% of volume changes a by 0.32% and c by 0.36%.", "The r²SCAN+rVV10 gap changes by +13 meV when squeezed and by −10 meV when stretched, so dE/d ln V is −1.13 eV and dE/dP is 21.5 meV per GPa.", "The least direct gap changes by +29 meV when squeezed and by −26 meV when stretched, so its dE/d ln V is −2.74 eV and its dE/dP is 52.1 meV per GPa.", "Spin–orbit coupling may invert the bands, and these values, which leave it out, could then be far off."]}, "run_times": {"this_property": ["r²SCAN+rVV10 relaxation in a fixed cell, 5 runs (8 atoms, 200 k-points): from 6 s (2 steps) to 14 s (3 steps) on 16 vCPUs, summing to 52 s.", "r²SCAN+rVV10 single point with band energies, 3 runs (8 atoms, 5×5×5 k-mesh, bands at 31 k-points): 17 to 18 s each on 4 vCPUs (AMD EPYC), summing to 52 s.", "Together these used 17 vCPU-minutes."]}}